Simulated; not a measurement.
{"formula": "TiSe", "space_group": "P6_3/mmc", "property": "magnetocrystalline anisotropy and orbital moments", "method": {"name": "r²SCAN with spin–orbit coupling, in the projected form, by second variation, summed by tetrahedra, without the spins' canting", "program": "dft", "known_error": "On 20 ferromagnetic metals in our tests, given their measured structures and orders, it had the measured easy direction for 16 and the anisotropy constant within a factor of two for 10, but another order can reverse its sign. r²SCAN has no unique form for spins that can tilt. On 60 random magnets with small cells, in the DFT code but with smearing, older PAW data and coarser k-meshes, the spin–orbit part in its multicollinear form, which we trust less, differed from the projected form's by a median of 21%, and had the other sign for 6."}, "notes": ["The anisotropy is for 0 K, and includes the dipolar energy. We haven't tested the orbital moments against measurements.", "The remaining notes are on the crystal's structure and ground state.", "A real form can lie above another if it is made at high pressure or temperature. DFT can also misrank two forms, as r²SCAN puts rutile above anatase, and hcp Co above bcc.", "A non-collinear magnetic order, of which none was calculated, may be lower.", "Without a U, r²SCAN can turn an insulating sulfide or selenide with moments into a metal, as r²SCAN did GaV₄S₈ in our tests, though most such metals had no gap in HSE06 either."], "caution": "The crystal's structure or ground state is in some doubt; see the notes after the results.", "structure": {"cell": {"a": 3.549, "c": 6.62}, "sites": [["Ti", "2a", 0, 0, 0], ["Se", "2c", "1/3", "2/3", 0.25]], "relaxed_in": "r²SCAN", "starting_structure": "a measured one from the Crystallography Open Database"}, "values": {"anisotropy_constant_MJ_per_m3": 0.24, "anisotropy_energy_meV_per_magnetic_atom": 0.054, "easy_axis": "c", "hard_axis": "[120]", "direction_is_clear_of_the_k_point_error": true, "orbital_moments_μB": {"spins along c": {"Ti": -0.024}, "spins along a": {"Ti": -0.012}}}, "ground_state": {"method": "r²SCAN", "program": "dft", "energy_above_hull_meV_per_atom": 34, "magnetic_order": "antiferromagnetic"}, "notes_on_the_results": {"notes": ["In the calculated order, spins are parallel out to 3.31 Å, and opposed in 2/3 of the Ti–Ti pairs at 3.55 Å and in 2/3 at 4.85 Å. The real crystal's pattern can be another.", "Spin–orbit coupling is added to the collinear state by second variation. In r²SCAN the spin moments within atomic spheres are Ti ±1.03 μB.", "The easiest direction is c. Spins along a cost 0.054 meV per magnetic atom more, and along [120], the hardest, 0.072. The barrier between the first two is K = 0.240 MJ/m³, to within about 0.007 from the k-points and how they are summed. The order has less symmetry than the crystal, and this is for the domain whose spins are reversed by the shortest step along [110] and kept by that along a.", "In meV per magnetic atom, the energy along a less that along c is made of +0.053 from spin–orbit coupling in second variation with smearing, +0.000 from removing the smearing and +0.002 from the dipolar fields between the atoms (without a sample's shape). Half the change in each element's spin–orbit energy is Ti +0.031, Se +0.022. That splits what two elements cause together equally between them, and would add up to the first part if second order were exact.", "Orbital moments are means over a site's atoms, projected on orthogonalised (Löwdin) atomic orbitals, in second variation, and positive where parallel to the atom's spin.", "The dipolar part is summed over the spin density of the run without spin–orbit coupling. It leaves out each atom's field on itself, taking an atom to be all the points that lie nearest to it. With touching spheres as the atoms, it would be +0.000 meV per magnetic atom, in place of +0.002.", "In its projected form, r²SCAN sees the spin density only along the direction that is being tested, so a tilt of the spins away from that direction has no exchange field. Symmetry lets the spins cant when they lie along some of these directions. The projected form leaves out the energy of that canting, which can exceed the whole anisotropy, and reverse its sign.", "The finest k-mesh has 2,048 points. The directions' energies are summed on it by tetrahedra, which have no smearing but converge more slowly with the k-mesh. The density, the spin and orbital moments and the elements' shares have a Gaussian smearing of 0.1 eV. The PAW data and the cutoff, of 495 eV, are the defaults of the DFT code.", "The remaining notes are on the crystal's structure and ground state.", "Its volume ends 6% larger and its cell's c ends 6% longer than in the measured structure from which it began, which is beyond the usual error.", "The crystal lies 34 meV per atom above another structure of this formula, one built by analogy with a form of TiS, in space group P-6m2.", "Only some starts reach its moments, and DFT often gives such a metal moments that the real one lacks, so this one's may not be real.", "In its magnetic order, a distortion strains the crystal by up to 0.4%, which is averaged out in the structure that is given."]}, "run_times": {"this_property": ["r²SCAN single point (8 atoms, 256 k-points, spin-polarised): 31 s on 4 vCPUs (Intel Xeon).", "NumPy and SciPy, dipolar sum over the spin density: 6 s on 4 vCPUs (Intel Xeon).", "r²SCAN single point with force-theorem magnetic anisotropy, continued from the converged state (8 atoms, 256 k-points, 2,048-point k-mesh for the non-self-consistent bands, spin-polarised): 5.4 min on 4 vCPUs (Intel Xeon).", "Together these used 24 vCPU-minutes."]}}